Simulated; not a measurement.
{"title": "SiH₄(g) → SiH₃* + H*, at two bonded surface atoms (bare Ga and bare P) on GaP(110)", "sort": "dissociative adsorption", "process": "epitaxy on GaP from the vapour, or its doping, pretreatment or contamination", "equation": "SiH₄(g) → SiH₃* + H*", "surface": "GaP(110): unreconstructed, and the face of cleavage rather than the usual one of growth. It is clean. The site is two bonded surface atoms (Ga and P), which are bare. In the equation, * marks a group on the surface.", "molecules": ["silane"], "series": [{"series": "dissociative adsorption, as the crystal changes (reaction: SiH₄(g) → SiH₃* + H*; face: (110); cover of the other sites: none; site: two bonded surface atoms)", "what_changes": "the crystal", "here": "GaP, at two bonded surface atoms (bare Ga and bare P)"}, {"series": "dissociative adsorption, as the face changes (reaction: SiH₄(g) → SiH₃* + H*; crystal: GaP; cover of the other sites: none)", "what_changes": "the face", "here": "(110), at two bonded surface atoms (bare Ga and bare P)"}, {"series": "dissociative adsorption, as the reaction changes (crystal: GaP; face: (110); cover of the other sites: none; at two bonded surface atoms (bare Ga and bare P))", "what_changes": "the reaction", "here": "SiH₄(g) → SiH₃* + H*"}], "method": {"slab": "The slab has 5 atomic layers, and was built at the bulk's r²SCAN+rVV10 lattice constants. Its lowest layer is held, as is the underside's ending of H. The top's reconstruction and cover were chosen, and weren't tested against others. For this record DFT relaxed all but the 24 held atoms of the slab's 72 (Ga₃₀P₃₀H₁₂), in a periodic cell of 11.53 by 10.87 Å at 90° (1.25 nm²) that is 25 Å high. Any DFT that went into making the slab beforehand, as for its lattice constants, was done in our DFT code, another plane-wave PAW code.", "dft": "Plane-wave PAW DFT in VASP 6.6.1, with a cutoff of 500 eV, a 2×2 mesh of k-points shifted from Γ by 0.5 and 0.5 of a step, Gaussian smearing of 0.02 eV and a dipole correction. Each gas is one molecule in a box, at the same cutoff. The PAW datasets are VASP's Ga_d, H_GW, P_h and Si, whose projectors are applied in real space on slabs. Structures were converged on r²SCAN+rVV10's own forces, to 0.03 eV/Å unless a doubt says otherwise, by our optimiser, in which a learned potential only chooses the next point. Each energy is then a single point from a fresh start, with its total moment held at a whole number. Where a closed shell on a slab had orbitals that polarise easily, or a narrow gap, a start with opposed moments was tried too, and a triplet if that won, if the gap was narrow or, in r²SCAN+rVV10, if one atom had filled and empty levels close together. A molecule with a small gap was tried at other total moments. Other methods began from r²SCAN+rVV10's moments, and on a slab kept an open shell's total. The lowest state is given, and that search can miss a lower one. The values in HSE06-D3(BJ), rev-vdW-DF2 and RPBE are such single points on r²SCAN+rVV10's structures, and not those methods' own minima or saddles. RPBE has no dispersion term, so can put a state that dispersion binds, as it does a large adsorbed molecule, far too high. Short launches in RPBE start each run, seed its spins, and print the charges of r²SCAN+rVV10's orbitals, which they then hold still. Their energies and forces, of which VASP can warn, aren't used.", "search": "Paths were searched with the potential PET-MAD (PET-MAD-S 1.6, learned from r²SCAN without spin), with D3(BJ) added. From 2 choices of reacting atoms it relaxed 106 poses with the bonds half made, tried to climb from 18 of them to saddles, and drove the bonds from 10 other starts, and found 22 paths, repeats included. The choices were of these sorts: SiH₃ goes to the Ga atom and H to the P atom; SiH₃ goes to the P atom and H to the Ga atom. 3 of the lowest paths were then tried in DFT. The record gives one that runs downhill from the gas if there is one, and otherwise the lowest, preferring those without side reactions. Each saddle has a negative curvature in DFT, and was followed down on both sides. A lower path, or another reaction altogether, may exist. Any barrier between the gas and the path's start wasn't searched for in DFT.", "zero_point_terms": "They are harmonic, from the vibrations of 11 atoms at and around the reacting bonds, with all the others held. Each is for r²SCAN+rVV10's own states, and needn't suit a method whose value is between others. DFT's are from central differences of 0.03 Å, which soften the turning of an X–H, so that a free H₂'s or HF's reads up to about 200i cm⁻¹. "}, "known_errors": ["This sort of step missed our check against measurements. Against 3 measured activation energies of hydrides' and HCl's sticking on Si(001) and Ge(001), with zero-point terms added and the lowest of our mechanisms for each, r²SCAN+rVV10 was off by 0.33 eV on average (98% of their mean size), and too low in each. On the same structures the error was 0.26 eV (77%) in HSE06-D3(BJ), 0.21 eV (62%) in rev-vdW-DF2, 0.19 eV (57%) in RPBE. An apparent activation energy of sticking is only a rough measure of the saddle's energy from the gas. These checks, and any counts of repeated searches, are from calculations in our DFT code, another code. On our DFT code's structures for 81 cases, VASP's barriers and energies differed from that code's by a mean 0.016 eV in r²SCAN+rVV10 (1.4% of their mean size), by 0.009 eV or less in HSE06-D3(BJ) and RPBE (under 1%), and by 0.031 eV in rev-vdW-DF2 (3%). In the 38 quickest of 64 cases that were repeated whole, r²SCAN+rVV10's values differed by a median 0.013 eV (1%). But three of those searches ended with another path or site, and had values up to fourfold, or 1.5 eV, apart.", "In 94 random steps of this kind, a second search with two to four times the tries found a path more than 0.1 eV lower, or one with no barrier, in 6, where barriers averaged 1.0 eV. Six slower ones hadn't ended, and neither search can find a mechanism that wasn't among its routes.", "In our DFT code, a finer k-mesh moved barriers and reaction energies by under 0.01 eV on average (under 1%), and by 0.17 eV at most.", "Energies are electronic ones, extrapolated to no smearing, with no zero-point, thermal or entropy terms and no spin–orbit coupling. They hold for this slab and coverage, and the slab's size wasn't varied for this case."], "reacting_bonds": {"site_and_mechanism": "SiH₃ goes to the P atom and H to the Ga atom", "bonds_to_form": ["Si73–P2", "H74–Ga5"], "bonds_to_break": ["Si73–H74"]}, "outcome": "Two saddles were found on the path.", "values": [{"quantity": "barrier", "definition": "The energy of saddle 1 less that of the path's start. It's the path's largest rise from a minimum to a later saddle.", "eV": {"r²SCAN+rVV10": 1.08, "HSE06-D3(BJ)": 1.07, "rev-vdW-DF2": 1.13, "RPBE": 1.26}, "agreement": "The slab's 3 methods with dispersion span 0.06 eV, or 6% of r²SCAN+rVV10's value.", "zero_point_term_to_add_eV": {"r²SCAN+rVV10": -0.02}}, {"quantity": "saddle's energy from the gas", "definition": "The energy of saddle 1 less that of the reactants apart. It's negative where the saddle lies below the gas's level.", "eV": {"r²SCAN+rVV10": 0.69, "HSE06-D3(BJ)": 0.58, "rev-vdW-DF2": 0.78, "RPBE": 1.38}, "agreement": "The slab's 3 methods with dispersion agree on the sign, and span 0.20 eV, or 29% of r²SCAN+rVV10's value. RPBE, without dispersion, has the same sign as r²SCAN+rVV10.", "zero_point_term_to_add_eV": {"r²SCAN+rVV10": 0.02}}, {"quantity": "reverse barrier", "definition": "The energy of saddle 1 less that of the path's end. It's the largest such rise on the way back from the path's end.", "eV": {"r²SCAN+rVV10": 1.61, "HSE06-D3(BJ)": 1.66, "rev-vdW-DF2": 1.6, "RPBE": 1.58}, "agreement": "The slab's 3 methods with dispersion span 0.06 eV, or 4% of r²SCAN+rVV10's value.", "zero_point_term_to_add_eV": {"r²SCAN+rVV10": -0.01}}, {"quantity": "largest rise", "definition": "Each method's own largest rise from one state to a later one, between the reactants and the products, among the states that it calculated. In r²SCAN+rVV10 it's from the path's start to saddle 1.", "eV": {"r²SCAN+rVV10": 1.08, "HSE06-D3(BJ)": 1.07, "rev-vdW-DF2": 1.13, "RPBE": 1.38}, "agreement": "The slab's 3 methods with dispersion span 0.06 eV, or 6% of r²SCAN+rVV10's value.", "zero_point_term_to_add_eV": {"r²SCAN+rVV10": -0.02}}, {"quantity": "adsorption energy", "definition": "The energy of the path's start less that of the reactants apart. It's negative where the gas binds, before it reacts. Only places near the reacting sites were searched.", "eV": {"r²SCAN+rVV10": -0.39, "HSE06-D3(BJ)": -0.49, "rev-vdW-DF2": -0.35, "RPBE": 0.12}, "agreement": "The slab's 3 methods with dispersion agree on the sign, and span 0.14 eV, or 36% of r²SCAN+rVV10's value. RPBE, without dispersion, has the opposite sign to r²SCAN+rVV10.", "zero_point_term_to_add_eV": {"r²SCAN+rVV10": 0.04}}, {"quantity": "reaction energy", "definition": "The energy of the path's end less that of the reactants apart. It's negative where the step releases energy. The product is the minimum in which this path ends, and may not be the lowest.", "eV": {"r²SCAN+rVV10": -0.92, "HSE06-D3(BJ)": -1.08, "rev-vdW-DF2": -0.82, "RPBE": -0.2}, "agreement": "The slab's 3 methods with dispersion agree on the sign, and span 0.26 eV, or 28% of r²SCAN+rVV10's value. RPBE, without dispersion, has the same sign as r²SCAN+rVV10.", "zero_point_term_to_add_eV": {"r²SCAN+rVV10": 0.03}}], "rate_constants": {"about": "log₁₀ of rates in s⁻¹ over one saddle at one site, by harmonic transition-state theory. Each takes its method's energies, and r²SCAN+rVV10's quantum vibrations of the atoms that the zero-point terms cover, with those under 50 cm⁻¹ raised to that. The spread is that of the methods with dispersion. It isn't the whole error, since tunnelling, other paths, anharmonic motion and the other atoms' entropy are left out. None is given where a barrier is too low for the theory, or from a molecule that the method binds by under 3kT. They haven't been checked against measurements, and aren't rates of growth or etching.", "tables": [{"of": "From the gas over saddle 1. It's for a free site and an ideal gas at 1 Torr, and holds while adsorbed molecules mostly desorb again. None is given where they would mostly fill the site.", "rates": [{"celsius": 400, "log10_per_second": {"r²SCAN+rVV10": -3.3, "HSE06-D3(BJ)": -2.5, "rev-vdW-DF2": -3.9, "RPBE": -8.4}, "spread_in_decades": 1.4}, {"celsius": 550, "log10_per_second": {"r²SCAN+rVV10": -2.2, "HSE06-D3(BJ)": -1.6, "rev-vdW-DF2": -2.8, "RPBE": -6.4}, "spread_in_decades": 1.2}, {"celsius": 700, "log10_per_second": {"r²SCAN+rVV10": -1.5, "HSE06-D3(BJ)": -0.9, "rev-vdW-DF2": -1.9, "RPBE": -5.0}, "spread_in_decades": 1.0}]}, {"of": "From the path's start over saddle 1. The molecule can desorb instead, so this doesn't rank gases by how readily they react.", "rates": [{"celsius": 400, "log10_per_second": {"r²SCAN+rVV10": 3.4, "HSE06-D3(BJ)": 3.5, "rev-vdW-DF2": 3.0, "RPBE": null}, "spread_in_decades": 0.5}, {"celsius": 550, "log10_per_second": {"r²SCAN+rVV10": 4.8, "HSE06-D3(BJ)": 4.9, "rev-vdW-DF2": 4.5, "RPBE": null}, "spread_in_decades": 0.4}, {"celsius": 700, "log10_per_second": {"r²SCAN+rVV10": 5.8, "HSE06-D3(BJ)": 5.8, "rev-vdW-DF2": 5.5, "RPBE": null}, "spread_in_decades": 0.3}]}, {"of": "Backwards from the path's end over saddle 1.", "rates": [{"celsius": 400, "log10_per_second": {"r²SCAN+rVV10": -0.1, "HSE06-D3(BJ)": -0.4, "rev-vdW-DF2": 0.0, "RPBE": 0.2}, "spread_in_decades": 0.4}, {"celsius": 550, "log10_per_second": {"r²SCAN+rVV10": 2.1, "HSE06-D3(BJ)": 1.8, "rev-vdW-DF2": 2.2, "RPBE": 2.3}, "spread_in_decades": 0.4}, {"celsius": 700, "log10_per_second": {"r²SCAN+rVV10": 3.6, "HSE06-D3(BJ)": 3.4, "rev-vdW-DF2": 3.7, "RPBE": 3.8}, "spread_in_decades": 0.3}]}]}, "notes": ["HSE06-D3(BJ)'s exact exchange is on VASP's coarser grid (PRECFOCK = Fast). "], "states": {"about": "All of these are r²SCAN+rVV10's, unless a key names another method. An atom's number is its place in the cell, and a bonded neighbour is any atom within about 1.3 times the sum of the covalent radii, which at a saddle can be a mere contact. Energies count from the surface before the step, with any arriving gas far away. An imaginary wavenumber is from DFT's curvature along a direction that the optimiser's model gave, so its size is roughly a lower limit. Stiff vibrations are the harmonic ones above 1300 cm⁻¹, of the atoms around the reacting bonds alone. A slab's gap and edges are those of the whole thin slab at its k-points, surface states and underside included, so they aren't the material's own. Those points omit Γ, so they can overstate even the slab's gap, and serve only to compare states. Where a molecule has no bound empty level, its LUMO is a state of its box. The dipole is the whole cell's, and is positive where its positive end is on top. Bader's charges are from VASP's smooth valence density, in basins that critic2 found, and in tests lay up to 0.23 e from those of our DFT code (about 6% of Si's, and 10% of H's). ", "in_order": [{"state": "the surface before the step", "is": "a minimum", "bonded_neighbours_Å": {"P2": "Ga5 2.31, Ga4 2.31, Ga14 2.37", "Ga5": "P2 2.31, P3 2.31, P17 2.32"}, "bader_charges_e": {"P2": -0.77, "Ga5": 0.8}, "gap_eV": {"r²SCAN+rVV10": 1.87, "HSE06-D3(BJ)": 2.34}, "band_edges_from_the_vacuum_eV": {"r²SCAN+rVV10": {"highest_filled": -5.79, "lowest_empty": -3.92}, "HSE06-D3(BJ)": {"highest_filled": -6.03, "lowest_empty": -3.69}}, "dipole_e_Å": -0.24}, {"state": "the arriving gas", "is": "a molecule of SiH₄", "lengths_Å": {"Si73–H74": 1.48}, "stiff_vibrations_per_cm": [2233, 2243, 2243, 2244], "bonded_neighbours_Å": {"Si73": "H75 1.48, H76 1.48, H77 1.48, H74 1.48", "H74": "Si73 1.48"}, "bader_charges_e": {"Si73": 2.61, "H74": -0.66}, "homo_lumo_gap_eV": {"r²SCAN+rVV10": 8.75, "HSE06-D3(BJ)": 9.0}}, {"state": "the path's start", "is": "a minimum", "energy_eV": -0.39, "lengths_Å": {"Si73–P2": 3.8, "H74–Ga5": 2.05, "Si73–H74": 1.51}, "stiff_vibrations_per_cm": [2056, 2237, 2257, 2268], "bonded_neighbours_Å": {"P2": "Ga4 2.31, Ga5 2.33, Ga14 2.36", "Ga5": "P2 2.33, P17 2.33, P3 2.33", "Si73": "H77 1.48, H76 1.48, H75 1.48, H74 1.51", "H74": "Si73 1.51"}, "bader_charges_e": {"P2": -0.78, "Ga5": 0.84, "Si73": 2.58, "H74": -0.66, "sum over the atoms from the gas": 0.02}, "gap_eV": {"r²SCAN+rVV10": 1.91, "HSE06-D3(BJ)": 2.38}, "dipole_e_Å": -0.03}, {"state": "saddle 1", "is": "a saddle", "energy_eV": 0.69, "lengths_Å": {"Si73–P2": 2.51, "H74–Ga5": 1.79, "Si73–H74": 1.64}, "angles_deg": {"H74–Si73–P2": 85, "Si73–H74–Ga5": 112}, "imaginary_wavenumber_per_cm": 251, "stiff_vibrations_per_cm": [1467, 1485, 2190, 2254], "bonded_neighbours_Å": {"P2": "Ga14 2.36, Ga5 2.38, Ga4 2.38, Si73 2.51", "Ga5": "H74 1.79, P3 2.32, P17 2.34, P2 2.38, Si73 2.84", "Si73": "H75 1.47, H76 1.48, H74 1.64, H77 1.64, P2 2.51, Ga4 2.84, Ga5 2.84", "H74": "Si73 1.64, Ga5 1.79"}, "bader_charges_e": {"P2": -1.01, "Ga5": 0.86, "Si73": 2.44, "H74": -0.61, "sum over the atoms from the gas": 0.02}, "gap_eV": {"r²SCAN+rVV10": 1.95, "HSE06-D3(BJ)": 2.44}, "dipole_e_Å": -0.11, "other_bonds_since_the_reactants": "Ga4–Si73 and Ga4–H77 formed"}, {"state": "intermediate 1", "is": "a minimum", "energy_eV": 0.47, "lengths_Å": {"Si73–P2": 2.26, "H74–Ga5": 1.7, "Si73–H74": 1.76}, "other_bonds_since_the_reactants": "Ga4–Si73, Ga4–H77 and Ga5–Si73 formed"}, {"state": "saddle 2", "is": "a saddle", "energy_eV": 0.51, "lengths_Å": {"Si73–P2": 2.24, "H74–Ga5": 1.59, "Si73–H74": 2.28}, "angles_deg": {"H74–Si73–P2": 87, "Si73–H74–Ga5": 94}, "stiff_vibrations_per_cm": [1678, 1803, 2214, 2259], "bonded_neighbours_Å": {"P2": "Si73 2.24, Ga14 2.45, Ga4 2.46, Ga5 2.50", "Ga5": "H74 1.59, P3 2.31, P17 2.37, P2 2.50, Si73 2.87", "Si73": "H76 1.47, H75 1.48, H77 1.59, P2 2.24, Ga4 2.61, Ga5 2.87", "H74": "Ga5 1.59"}, "bader_charges_e": {"P2": -1.2, "Ga5": 0.88, "Si73": 2.4, "H74": -0.39, "sum over the atoms from the gas": 0.18}, "gap_eV": {"r²SCAN+rVV10": 1.98, "HSE06-D3(BJ)": 2.46}, "dipole_e_Å": -0.15, "other_bonds_since_the_reactants": "Ga4–Si73 and Ga4–H77 formed"}, {"state": "the path's end", "is": "a minimum", "energy_eV": -0.92, "lengths_Å": {"Si73–P2": 2.24, "H74–Ga5": 1.55, "Si73–H74": 4.21}, "stiff_vibrations_per_cm": [1954, 2175, 2185, 2236], "bonded_neighbours_Å": {"P2": "Si73 2.24, Ga4 2.34, Ga14 2.38, Ga5 2.45", "Ga5": "H74 1.55, P3 2.35, P17 2.37, P2 2.45", "Si73": "H77 1.48, H76 1.49, H75 1.49, P2 2.24", "H74": "Ga5 1.55"}, "bader_charges_e": {"P2": -1.14, "Ga5": 0.91, "Si73": 2.45, "H74": -0.33, "sum over the atoms from the gas": 0.23}, "gap_eV": {"r²SCAN+rVV10": 1.93, "HSE06-D3(BJ)": 2.41}, "dipole_e_Å": -0.14}]}, "structures": {"about": "Positions in Å of the reacting groups and the atoms that hold them, with the vacuum along +z. The slab is periodic in its plane, so two bonded atoms may be printed a cell apart. The minima and saddles are r²SCAN+rVV10's.", "the path's start": "P2 3.84 1.13 15.16; P3 7.68 1.15 15.17; Ga4 1.92 2.27 14.57; Ga5 5.76 2.35 14.65; Ga14 3.85 -0.05 13.11; P17 5.76 4.02 13.02; Si73 5.06 3.89 17.46; H74 5.69 3.79 16.09; H75 5.55 2.74 18.23; H76 5.52 5.17 18.04; H77 3.59 3.84 17.30", "saddle 1": "P2 3.84 1.07 15.06; P3 7.71 1.10 15.19; Ga4 1.88 2.36 14.71; Ga5 5.81 2.36 14.71; Ga14 3.84 -0.08 12.99; P17 5.76 4.01 13.06; Si73 3.84 3.01 16.65; H74 5.43 3.15 16.27; H75 3.84 2.18 17.87; H76 3.84 4.46 16.96; H77 2.26 3.15 16.27", "saddle 2": "P2 3.87 1.12 15.15; P3 7.75 1.01 15.16; Ga4 1.76 2.27 14.63; Ga5 5.97 2.48 14.95; Ga14 3.84 -0.04 12.99; P17 5.78 3.96 13.11; Si73 3.54 2.95 16.41; H74 5.80 3.26 16.33; H75 3.74 2.65 17.84; H76 3.82 4.32 15.95; H77 1.96 3.06 16.32", "the path's end": "P2 3.87 1.35 14.88; P3 7.67 1.13 15.18; Ga4 1.77 2.33 14.53; Ga5 5.92 2.69 15.05; Ga14 3.86 -0.09 12.99; P17 5.78 3.98 13.07; Si73 3.71 -0.12 16.56; H74 5.73 3.57 16.32; H75 2.49 -0.95 16.40; H76 4.90 -1.01 16.49; H77 3.68 0.58 17.86"}, "run_times": ["relaxations with the learned potential PET-MAD and D3(BJ) (72 atoms): 32 s on 8 vCPUs (AMD EPYC).", "search for the step's paths with the learned potential PET-MAD and D3(BJ) (77 atoms): 1,063 s on 16 vCPUs (AMD EPYC).", "r²SCAN+rVV10 relaxation in VASP, with the learned potential PET-MAD choosing the steps, 3 runs (72 to 77 atoms): 681 to 1,386 s each on 32 vCPUs (AMD EPYC, Intel Xeon).", "r²SCAN+rVV10 single point in VASP, after a rough start in RPBE, 8 runs (72 to 77 atoms): 431 to 707 s each on 32 vCPUs (AMD EPYC, Intel Xeon).", "r²SCAN+rVV10 relaxation of a molecule in VASP, with the learned potential PET-MAD choosing the steps (5 atoms): 106 s on 8 vCPUs (AMD EPYC).", "r²SCAN+rVV10 single point of a molecule in VASP, after a rough start in RPBE (5 atoms): 117 s on 8 vCPUs (AMD EPYC).", "r²SCAN+rVV10 search for saddles and their ends in VASP, with the learned potential PET-MAD choosing the steps (77 atoms): 8,346 s on 32 vCPUs (AMD EPYC).", "rev-vdW-DF2 single point of a molecule in VASP, after a rough start in RPBE (5 atoms): 42 s on 8 vCPUs (AMD EPYC).", "RPBE single point of a molecule in VASP, after a rough start in RPBE (5 atoms): 26 s on 8 vCPUs (AMD EPYC).", "HSE06-D3(BJ) single point of a molecule in VASP, after a rough start in RPBE (5 atoms): 40 s on 8 vCPUs (AMD EPYC).", "rev-vdW-DF2 single point in VASP, after a rough start in RPBE, 5 runs (72 to 77 atoms): 192 to 446 s each on 32 vCPUs (AMD EPYC, Intel Xeon).", "RPBE single point in VASP, after a rough start in RPBE, 5 runs (72 to 77 atoms): 155 to 249 s each on 32 vCPUs (AMD EPYC, Intel Xeon).", "HSE06-D3(BJ) single point in VASP, after a rough start in RPBE, 5 runs (72 to 77 atoms): 1,531 to 3,105 s each on 32 vCPUs (AMD EPYC).", "r²SCAN+rVV10 force constants by finite differences in VASP, 5 runs (72 to 77 atoms): 7,073 to 13,730 s each on 32 vCPUs (AMD EPYC, Intel Xeon).", "r²SCAN+rVV10 force constants by finite differences in VASP (5 atoms): 752 s on 8 vCPUs (AMD EPYC)."]}